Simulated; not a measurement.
{"series": "Core levels of the products of the adsorption of HCOOH on the bare nonpolar faces of hexagonal semiconductors", "what_changes": "the compound", "about": "These values are gathered from the members' own records, and the series may have further members that aren't given here. A pair of members is compared in the methods that have both. The methods disagree on it if two put it in opposite orders, each by more than any stated margin, and it's otherwise too close to tell if one is within that margin. Signs are counted likewise. A percentage is null where the mean size is within the margin. Agreement between methods doesn't show that they're right.", "quantities": [{"quantity": "O 1s binding energy from the clean face's vacuum level, in eV", "methods_and_checks": ["Plane-wave PAW DFT in VASP 6.6.1, as the difference of total energies with and without a core hole, corrected on a surface for the hole's periodic images. Each functional takes the same structure, which r²SCAN+rVV10 in our DFT code relaxed, mostly from a learned potential's proposal. Each element's binding energies are tied to one measured line, so the functionals' agreement on their size shows little, and it's their changes between members that test them. The runs have a frozen core, and on our test molecules r²SCAN's 2p shifts of Al, Si, P and S were on average 6 to 7% larger than all-electron PySCF's, by up to 0.6 eV, and some metals' were off by as large a share or more. A small shift whose initial- and final-state parts nearly cancel can be off by a larger one. A member with unlike atoms of an element gives the sort that its note names. Unless the quantity names an element, that atom can be of another element from one member to the next, as the one that binds comes first. Outside metals each face has its own zero, its vacuum level, so a change of binding energy between faces includes that of their potentials, and spectra wouldn't show it as it stands. Members can differ in their site and coverage, and their own records have the known errors."], "members": [{"member": "bare AlN(10-10)", "note": "1s of O in CHO2, bonded to C, and to Al of the surface; its own record has a doubt; its sort is unchecked against measurements. Its energy was slow to settle, probably as electrons drifted into a level that the hole pulls down, so every functional's value may include some or all of that transfer. Its values, but for PBEsol's, are from a second start, which stops sooner, with less transfer of electrons, and where a transfer is real the first may be the better.", "HSE06": 538.09, "PBEsol": 538.1}, {"member": "bare GaN(10-10)", "note": "1s of O in CHO2, bonded to C, and to Ga of the surface; its own record has a doubt; its sort is unchecked against measurements", "r²SCAN": 537.71, "HSE06": 537.65, "PBEsol": 537.76}, {"member": "bare wurtzite ZnO(10-10)", "note": "1s of O in CHO2, bonded to C, and to Zn of the surface", "r²SCAN": 537.33, "HSE06": 537.27, "PBEsol": 537.37}]}, {"quantity": "shift from free HCOOH's O bonded to C, in eV", "methods_and_checks": ["Plane-wave PAW DFT in VASP 6.6.1, as the difference of total energies with and without a core hole, corrected on a surface for the hole's periodic images. Each functional takes the same structure, which r²SCAN+rVV10 in our DFT code relaxed, mostly from a learned potential's proposal. Each element's binding energies are tied to one measured line, so the functionals' agreement on their size shows little, and it's their changes between members that test them. The runs have a frozen core, and on our test molecules r²SCAN's 2p shifts of Al, Si, P and S were on average 6 to 7% larger than all-electron PySCF's, by up to 0.6 eV, and some metals' were off by as large a share or more. A small shift whose initial- and final-state parts nearly cancel can be off by a larger one. A member with unlike atoms of an element gives the sort that its note names. Unless the quantity names an element, that atom can be of another element from one member to the next, as the one that binds comes first. Outside metals each face has its own zero, its vacuum level, so a change of binding energy between faces includes that of their potentials, and spectra wouldn't show it as it stands. Members can differ in their site and coverage, and their own records have the known errors."], "members": [{"member": "bare AlN(10-10)", "note": "1s of O in CHO2, bonded to C, and to Al of the surface; counted from free HCOOH's O bonded to C; its own record has a doubt; its sort is unchecked against measurements. Its energy was slow to settle, probably as electrons drifted into a level that the hole pulls down, so every functional's value may include some or all of that transfer. Its values, but for PBEsol's, are from a second start, which stops sooner, with less transfer of electrons, and where a transfer is real the first may be the better.", "HSE06": -0.79, "PBEsol": -0.86}, {"member": "bare GaN(10-10)", "note": "1s of O in CHO2, bonded to C, and to Ga of the surface; counted from free HCOOH's O bonded to C; its own record has a doubt; its sort is unchecked against measurements", "r²SCAN": -1.17, "HSE06": -1.22, "PBEsol": -1.21}, {"member": "bare wurtzite ZnO(10-10)", "note": "1s of O in CHO2, bonded to C, and to Zn of the surface; counted from free HCOOH's O bonded to C", "r²SCAN": -1.55, "HSE06": -1.6, "PBEsol": -1.59}]}, {"quantity": "shift from the substrate's own line, of a surface atom that the species has changed, in eV", "methods_and_checks": ["Plane-wave PAW DFT in VASP 6.6.1, as the difference of total energies with and without a core hole, corrected on a surface for the hole's periodic images. Each functional takes the same structure, which r²SCAN+rVV10 in our DFT code relaxed, mostly from a learned potential's proposal. Each element's binding energies are tied to one measured line, so the functionals' agreement on their size shows little, and it's their changes between members that test them. The runs have a frozen core, and on our test molecules r²SCAN's 2p shifts of Al, Si, P and S were on average 6 to 7% larger than all-electron PySCF's, by up to 0.6 eV, and some metals' were off by as large a share or more. A small shift whose initial- and final-state parts nearly cancel can be off by a larger one. A member with unlike atoms of an element gives the sort that its note names. Unless the quantity names an element, that atom can be of another element from one member to the next, as the one that binds comes first. Outside metals each face has its own zero, its vacuum level, so a change of binding energy between faces includes that of their potentials, and spectra wouldn't show it as it stands. Members can differ in their site and coverage, and their own records have the known errors."], "members": [{"member": "bare AlN(10-10)", "note": "2p3/2 of surface Al bonded to 3 N, and to O of the species; its own record has a doubt; its sort is unchecked against measurements", "r²SCAN": 0.42, "HSE06": 0.45, "PBEsol": 0.41}, {"member": "bare GaN(10-10)", "note": "2p3/2 of surface Ga bonded to 3 N, and to O of the species; its own record has a doubt; its sort is unchecked against measurements", "r²SCAN": 0.25, "HSE06": 0.28, "PBEsol": 0.24}, {"member": "bare wurtzite ZnO(10-10)", "note": "2p3/2 of surface Zn bonded to 3 O, and to O of the species; the mean of 1 at 0.02 and 1 at 0.65 in r²SCAN", "r²SCAN": 0.33, "HSE06": 0.34, "PBEsol": 0.35}], "agreement": {"margin": 0.1, "all methods": {"on_each_member's_sign": {"agree": 3, "disagree": 0}, "on_each_pair's_order": {"agree": 1, "disagree": 0, "too_close_to_tell": 2}}, "HSE06 against r²SCAN": {"on_each_member's_sign": {"agree": 3, "disagree": 0}, "on_each_pair's_order": {"agree": 1, "disagree": 0, "too_close_to_tell": 2}, "mean_difference": 0.0233, "mean_absolute_difference_as_percent_of_the_mean_size": 7.0, "mean_absolute_difference_in_changes_between_members_as_percent_of_their_mean_size": 11.8}, "PBEsol against r²SCAN": {"on_each_member's_sign": {"agree": 3, "disagree": 0}, "on_each_pair's_order": {"agree": 1, "disagree": 0, "too_close_to_tell": 2}, "mean_difference": 0.0, "mean_absolute_difference_as_percent_of_the_mean_size": 4.0, "mean_absolute_difference_in_changes_between_members_as_percent_of_their_mean_size": 17.6}}}, {"quantity": "C 1s binding energy from the clean face's vacuum level, in eV", "methods_and_checks": ["Plane-wave PAW DFT in VASP 6.6.1, as the difference of total energies with and without a core hole, corrected on a surface for the hole's periodic images. Each functional takes the same structure, which r²SCAN+rVV10 in our DFT code relaxed, mostly from a learned potential's proposal. Each element's binding energies are tied to one measured line, so the functionals' agreement on their size shows little, and it's their changes between members that test them. The runs have a frozen core, and on our test molecules r²SCAN's 2p shifts of Al, Si, P and S were on average 6 to 7% larger than all-electron PySCF's, by up to 0.6 eV, and some metals' were off by as large a share or more. A small shift whose initial- and final-state parts nearly cancel can be off by a larger one. A member with unlike atoms of an element gives the sort that its note names. Unless the quantity names an element, that atom can be of another element from one member to the next, as the one that binds comes first. Outside metals each face has its own zero, its vacuum level, so a change of binding energy between faces includes that of their potentials, and spectra wouldn't show it as it stands. Members can differ in their site and coverage, and their own records have the known errors."], "members": [{"member": "bare GaN(10-10)", "note": "1s of C in CHO2, bonded to H and 2 O; its own record has a doubt; its sort is unchecked against measurements. Its energy was slow to settle, probably as electrons drifted into a level that the hole pulls down, so every functional's value may include some or all of that transfer.", "r²SCAN": 293.54, "HSE06": 293.93, "PBEsol": 293.47}, {"member": "bare wurtzite ZnO(10-10)", "note": "1s of C in CHO2, bonded to H and 2 O; its own record has a doubt. Its energy was slow to settle, probably as electrons drifted into a level that the hole pulls down, so every functional's value may include some or all of that transfer.", "r²SCAN": 293.54, "HSE06": 293.95, "PBEsol": 293.39}], "agreement": {"margin": 0.1, "all methods": {"on_each_member's_sign": {"agree": 2, "disagree": 0}, "on_each_pair's_order": {"agree": 0, "disagree": 0, "too_close_to_tell": 1}}, "HSE06 against r²SCAN": {"on_each_member's_sign": {"agree": 2, "disagree": 0}, "on_each_pair's_order": {"agree": 0, "disagree": 0, "too_close_to_tell": 1}, "mean_difference": 0.4, "mean_absolute_difference_as_percent_of_the_mean_size": 0.1, "mean_absolute_difference_in_changes_between_members_as_percent_of_their_mean_size": null}, "PBEsol against r²SCAN": {"on_each_member's_sign": {"agree": 2, "disagree": 0}, "on_each_pair's_order": {"agree": 0, "disagree": 0, "too_close_to_tell": 1}, "mean_difference": -0.11, "mean_absolute_difference_as_percent_of_the_mean_size": 0.0, "mean_absolute_difference_in_changes_between_members_as_percent_of_their_mean_size": null}}}, {"quantity": "shift from free HCOOH's C bonded to H and 2 O, in eV", "methods_and_checks": ["Plane-wave PAW DFT in VASP 6.6.1, as the difference of total energies with and without a core hole, corrected on a surface for the hole's periodic images. Each functional takes the same structure, which r²SCAN+rVV10 in our DFT code relaxed, mostly from a learned potential's proposal. Each element's binding energies are tied to one measured line, so the functionals' agreement on their size shows little, and it's their changes between members that test them. The runs have a frozen core, and on our test molecules r²SCAN's 2p shifts of Al, Si, P and S were on average 6 to 7% larger than all-electron PySCF's, by up to 0.6 eV, and some metals' were off by as large a share or more. A small shift whose initial- and final-state parts nearly cancel can be off by a larger one. A member with unlike atoms of an element gives the sort that its note names. Unless the quantity names an element, that atom can be of another element from one member to the next, as the one that binds comes first. Outside metals each face has its own zero, its vacuum level, so a change of binding energy between faces includes that of their potentials, and spectra wouldn't show it as it stands. Members can differ in their site and coverage, and their own records have the known errors."], "members": [{"member": "bare GaN(10-10)", "note": "1s of C in CHO2, bonded to H and 2 O; counted from free HCOOH's C bonded to H and 2 O; its own record has a doubt; its sort is unchecked against measurements. Its energy was slow to settle, probably as electrons drifted into a level that the hole pulls down, so every functional's value may include some or all of that transfer.", "r²SCAN": -2.19, "HSE06": -1.98, "PBEsol": -2.11}, {"member": "bare wurtzite ZnO(10-10)", "note": "1s of C in CHO2, bonded to H and 2 O; counted from free HCOOH's C bonded to H and 2 O; its own record has a doubt. Its energy was slow to settle, probably as electrons drifted into a level that the hole pulls down, so every functional's value may include some or all of that transfer.", "r²SCAN": -2.18, "HSE06": -1.97, "PBEsol": -2.19}], "agreement": {"margin": 0.1, "all methods": {"on_each_member's_sign": {"agree": 2, "disagree": 0}, "on_each_pair's_order": {"agree": 0, "disagree": 0, "too_close_to_tell": 1}}, "HSE06 against r²SCAN": {"on_each_member's_sign": {"agree": 2, "disagree": 0}, "on_each_pair's_order": {"agree": 0, "disagree": 0, "too_close_to_tell": 1}, "mean_difference": 0.21, "mean_absolute_difference_as_percent_of_the_mean_size": 9.6, "mean_absolute_difference_in_changes_between_members_as_percent_of_their_mean_size": null}, "PBEsol against r²SCAN": {"on_each_member's_sign": {"agree": 2, "disagree": 0}, "on_each_pair's_order": {"agree": 0, "disagree": 0, "too_close_to_tell": 1}, "mean_difference": 0.035, "mean_absolute_difference_as_percent_of_the_mean_size": 2.1, "mean_absolute_difference_in_changes_between_members_as_percent_of_their_mean_size": null}}}]}